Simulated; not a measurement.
{"series": "The size of Ru on a site of Co in metals", "what_changes": "the host", "about": "These values are gathered from the members' own records, and the series may have further members that aren't given here. A pair of members is compared in the methods that have both. The methods disagree on it if two put it in opposite orders, each by more than any stated margin, and it's otherwise too close to tell if one is within that margin. Signs are counted likewise. A percentage is null where the mean size is within the margin. Agreement between methods doesn't show that they're right.", "quantities": [{"quantity": "the relaxation volume, in Å³", "methods_and_checks": ["Plane-wave PAW DFT, from supercells' stresses, with each method on its own lattice. On about 4×4×4 k-points the main method (PBEsol, or RPBE in Fe, Co and Ni) missed 63 measured volumes of solutes and vacancies in elemental metals by just over 25% of their mean size on average, with every clear sign right, which narrowly fails a mark that was set beforehand. It was worst in iron and for both vacancies that were checked, whose contractions came out about twice the measured ones. No compound was checked. The series' departures from straight lines depend on the k-mesh, and are unsure."], "members": [{"member": "B20 CoSi", "PBEsol": 5.6, "r²SCAN": 6.8, "RPBE": 5.7}, {"member": "fluorite-type CoSi2", "PBEsol": 7.0, "r²SCAN": 7.2, "RPBE": 7.1}], "agreement": {"margin": 0.7, "all methods": {"on_each_member's_sign": {"agree": 2, "disagree": 0}, "on_each_pair's_order": {"agree": 0, "disagree": 0, "too_close_to_tell": 1}}, "r²SCAN against PBEsol": {"on_each_member's_sign": {"agree": 2, "disagree": 0}, "on_each_pair's_order": {"agree": 0, "disagree": 0, "too_close_to_tell": 1}, "mean_difference": 0.7, "mean_absolute_difference_as_percent_of_the_mean_size": 11.1, "mean_absolute_difference_in_changes_between_members_as_percent_of_their_mean_size": 71.4}, "RPBE against PBEsol": {"on_each_member's_sign": {"agree": 2, "disagree": 0}, "on_each_pair's_order": {"agree": 1, "disagree": 0}, "mean_difference": 0.1, "mean_absolute_difference_as_percent_of_the_mean_size": 1.6, "mean_absolute_difference_in_changes_between_members_as_percent_of_their_mean_size": 0.0}}}]}